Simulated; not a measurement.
{"formula": "Li3Cr3SiO8", "space_group": "R-3m", "property": "magnetic ordering temperature, exchange couplings and magnons", "method": {"name": "r²SCAN+U (U = 1 eV on Cr) fit to collinear orders' energies, with a classical Monte Carlo", "program": "The DFT code and UppASD 6.0.2", "known_error": "On oxides and fluorides with a U it was mostly too low, and came within a quarter of the measured ordering temperature for 7 of 9 in our first test but only 1 of 11 in a second, where it gave 0.1 to 2 times the measured one, and it was far too high for a ferromagnetic iodide."}, "notes": ["These values belong to the calculated collinear order, which may well not be the real one, and another order would have others.", "The couplings are from the energies of collinear orders, with the relaxed crystal held. 14 runs were made, in cells of up to 30 atoms. The k-meshes have 32 to 64 points. The order's distortion, which is averaged out of the structure, is left out of these runs too. It lowers the calculated order, so the model can understate that order's stability and its ordering temperature.", "The model leaves out anisotropy, which can hold a collinear order against a small gain.", "The Curie–Weiss temperature is much rougher than an ordering temperature, and can have the wrong sign where couplings compete.", "A coupling's neighbours are the number of such pairs that an atom of its first site has, on average.", "With the same couplings, quantum spins S would have mean-field and Curie–Weiss temperatures (S + 1)/S times as large as these classical ones.", "With a U the couplings and magnons may still be too strong. Classical spins order too low, which can hide that in the temperature.", "The remaining notes are on the crystal's structure and ground state.", "In our tests on oxides, the gap in r²SCAN with a U missed measured ones by 0.5 eV on average, and was about as often too wide as too narrow.", "r²SCAN+U can choose the wrong magnetic order, or give one to a crystal that really has none."], "caution": "Some of these results are doubtful; see the notes after them.", "structure": {"cell": {"a": 5.722, "c": 14.411}, "sites": [["Li", "9d", 0.5, 0, 0.5], ["Cr", "9e", 0.5, 0, 0], ["Si", "3a", 0, 0, 0], ["O", "6c", 0, 0, 0.2577], ["O", "18h", 0.1509, 0.8491, 0.0692]], "relaxed_in": "r²SCAN+U (U = 1 eV on Cr)", "starting_structure": "a calculated one from the Alexandria database"}, "values": {"neel_temperature_K": null, "mean_field_temperature_K": null, "curie_weiss_temperature_K": -280, "model_keeps_the_order": false, "magnon_bandwidth_meV": null, "mean_spins_with_what_they_induce_μB": {"Cr": 3.0}, "chief_couplings": [{"pair": "Cr–Cr", "distance_Å": 2.86, "neighbours": 4, "spins": "67% opposed", "J_meV": -17.0}, {"pair": "Cr–Cr", "distance_Å": 4.96, "neighbours": 4, "spins": "33% opposed", "J_meV": -0.33}, {"pair": "Cr–Cr", "distance_Å": 5.08, "neighbours": 4, "spins": "33% opposed", "J_meV": -0.05}, {"pair": "Cr–Cr", "distance_Å": 5.72, "neighbours": 2, "spins": "67% opposed", "J_meV": -0.6}, {"pair": "Cr–Cr", "distance_Å": 5.72, "neighbours": 4, "spins": "67% opposed", "J_meV": -0.34}, {"pair": "Cr–Cr", "distance_Å": 5.83, "neighbours": 4, "spins": "67% opposed", "J_meV": -0.1}]}, "ground_state": {"method": "r²SCAN+U", "program": "dft", "energy_above_hull_meV_per_atom": 31, "magnetic_order": "antiferromagnetic", "kind_of_order_is_decided_in_this_method": false}, "notes_on_the_results": {"notes": ["They are fitted to E = −Σ J e·e over pairs of unit vectors, so a positive J favours parallel spins. There are 7 couplings, out to 5.8 Å, which take in those of longer bonds. Of the couplings, 1 is too small to tell from none, and taken as none. The fit misses the energies by 0.03 meV per spin, where those energies span 48 meV per spin.", "All of one atom's couplings add up to: Cr +23.2 meV. In such a sum each counts as positive where it favours this order. In the model, parallel spins lie 48 meV per spin above this order, with the structure held.", "Cooled in UppASD, the model ends in a spiral or canted state, 5.6 meV per spin below this order. That gain is 32.4% of the cooled state's energy. In that state the Cr–Cr pairs at 2.86 Å that are parallel in this order have a mean cosine of −0.50, and the Cr–Cr pairs at 2.86 Å that are opposed in this order have a mean cosine of −0.50.", "In a classical Monte Carlo (UppASD) the cooled state orders at 6.8 K, against 134 K in mean field. Since that state isn't the collinear order that was calculated, neither of its temperatures is given as a value. In one direction its order has next to no stiffness, since its layers or chains are hardly coupled or since couplings cancel, and a lone layer or chain of such spins never quite orders. So the Monte Carlo's figure is only an estimate: the temperature at which the order spreads across the finite sample that was simulated, or across one of its layers. Whether and where the real crystal orders would depend on its anisotropy and on quantum fluctuations, which are left out.", "The remaining notes are on the crystal's structure and ground state.", "The magnetic order is undecided, since the lowest states are too close to rank with confidence.", "A non-collinear magnetic order, of which none was calculated, is likely to be lower.", "In its magnetic order, a distortion shifts atoms by up to 0.02 Å, which is averaged out in the structure that is given."]}, "run_times": {"this_property": ["r²SCAN+U single point, 10 runs (30 atoms, spin-polarised): from 10 s (36 k-points) to 30 s (32 k-points) on 16 vCPUs (Intel Xeon), summing to 2.7 min.", "r²SCAN+U single point, 4 runs (spin-polarised): from 16 s (15 atoms, 4×4×4 k-mesh) to 24 s (30 atoms, 32 k-points) on 4 vCPUs (Intel Xeon), summing to 80 s.", "UppASD, classical Heisenberg Monte Carlo temperature scan with the model's ground state (6 spins and 66 couplings per cell, supercells of some thousands of spins): 67 s on 16 vCPUs (AMD EPYC).", "Together these used 66 vCPU-minutes."]}}